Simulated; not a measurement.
{"formula": "AgGeCl3", "space_group": "R3c", "property": "effective masses", "method": {"name": "r²SCAN+rVV10 without spin–orbit coupling or phonons, as the bare bands' conductivity masses, averaged over each edge's carriers at 300 K", "program": "The DFT code and BoltzTraP2 26.3.1", "known_error": "In our tests against HSE06 with spin–orbit coupling, r²SCAN's mean masses were 8% off for the electrons of 12 semiconductors and 13% off for the holes of nine, which were mostly too light."}, "notes": ["A carrier's mass is the harmonic mean over directions.", "The distance to the next band is the least at one k-point, among the states within 0.1 eV of the edge.", "Coordinates of k are in the reciprocal axes of the conventional cell.", "The remaining notes are on the crystal's structure and ground state.", "r²SCAN+rVV10 puts Cu's and Ag's filled d levels too high, so such a compound's gap is typically 1 to 2 eV too narrow, and can close."], "structure": {"cell": {"a": 6.996, "c": 18.781}, "sites": [["Ag", "6a", 0, 0, 0], ["Ge", "6a", 0, 0, 0.1892], ["Cl", "18b", 0.021, 0.2919, 0.1162]], "relaxed_in": "r²SCAN+rVV10", "starting_structure": "a calculated one from the Alexandria database"}, "values": {"electron_mass_mₑ": 1.0, "electron_masses_by_direction_mₑ": {"in the ab plane": 1.2, "along c": 0.82}, "electron_density_of_states_mass_mₑ": 4.1, "effective_density_of_conduction_states_at_300_K_per_cm3": 2.1e+20, "conduction_bottom_at": "near k = (0, 0.23, 0.26)", "distance_to_the_next_conduction_band_eV": 0.06, "hole_mass_mₑ": 1.4, "hole_masses_by_direction_mₑ": {"in the ab plane": 1.5, "along c": 1.2}, "hole_density_of_states_mass_mₑ": 1.3, "effective_density_of_valence_states_at_300_K_per_cm3": 3.9e+19, "valence_top_at": "Γ", "distance_to_the_next_valence_band_eV": 0.08}, "ground_state": {"method": "r²SCAN+rVV10", "program": "dft", "energy_above_hull_meV_per_atom": 60, "magnetic_order": "none"}, "run_times": {"this_property": ["r²SCAN+rVV10 single point with band energies, 2 runs (10 atoms, 50 k-points): 10 s (bands at 1 k-point) and 24 s (bands at 32 k-points) on 4 vCPUs (Intel Xeon).", "r²SCAN+rVV10 single point with band energies, 4 runs (10 atoms, 50 k-points): from 26 s (bands at 257 k-points) to 34 s (bands at 320 k-points) on 16 vCPUs (Intel Xeon), summing to 2.0 min.", "BoltzTraP2, band interpolation and Boltzmann transport (10 atoms, 7 bands, 446 irreducible k-points): 4 s on 4 vCPUs (Intel Xeon).", "Together these used 35 vCPU-minutes."]}}